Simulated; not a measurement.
{"formula": "K3(CO3)F", "space_group": "R-3c", "property": "point defect", "of": {"defect": "interstitial K"}, "method": {"name": "HSE06 supercell at one k-point, with the atoms held where r²SCAN left them after a search in PBEsol, and corrected for its size", "program": "VASP 6.6.1, with our DFT code for the band gap and the permittivities, and pydefect 0.10.1 for the correction"}, "notes": ["Charges from +1 to −1 were calculated, in a supercell of 64 atoms whose images lie 10.1 Å apart. There, at one mean-value k-point, away from Γ, VASP relaxed seven defect structures with PBEsol, and then, with r²SCAN, the best at each charge that the defect held. A relaxation stops, often at its first step in the second functional, once it is predicted to gain under 4 meV more in the first or 8 meV in the second, and that gain is counted. One that runs out of steps may have up to 50 meV left. The size correction (after Kumagai and Oba) uses a static permittivity of 6.0 to 6.6 by axis.", "Only its likeliest places were calculated, so a lower one may have been missed. Only the nearest neighbours are listed, so longer bonds may be left out.", "The remaining notes are on the crystal's structure and ground state.", "The gap in r²SCAN is typically 20 to 30% too narrow, by our tests."], "caution": "Some of these results are doubtful; see the notes after them.", "values": {"host_band_gap_eV": 5.87, "stable_charges": [1, 0], "further_charges_may_be_stable": true, "transition_levels": [{"charges": "+1/0", "above_valence_band_eV": 5.25, "below_conduction_band_eV": 0.62}]}, "structure": {"cell": {"a": 7.421, "c": 16.106}, "sites": [["K", "18e", 0.4305, 0, 0.25], ["C", "6a", 0, 0, 0.25], ["O", "18e", 0.8254, 0, 0.25], ["F", "6b", 0, 0, 0]], "relaxed_in": "r²SCAN", "starting_structure": "a measured one from the Crystallography Open Database"}, "ground_state": {"method": "r²SCAN", "program": "our DFT code", "energy_above_hull_meV_per_atom": 3, "magnetic_order": "none"}, "notes_on_the_results": {"notes": ["VASP then ran HSE06 on three of the defect's structures and on the perfect cell, with the atoms held. Those are the states that were stable in r²SCAN or might become so, and the hybrid hasn't tested any other charge. The valence-band top is the perfect cell's highest level, moved by r²SCAN's step from its k-point to the true top, and the gap of 5.9 eV is HSE06's by our DFT code.", "The study in r²SCAN has these doubts. A charge more negative than 0 would be unusual for this defect, and isn't counted. Whether a charge more negative than 0 is stable isn't known, since that turns on an energy that this method can't give. The hybrid ran only on its structures, so a level beside a charge of −1 isn't settled here either.", "As the Fermi level rises through the gap, the defect's charge seems to go from +1 to 0, then −1. (+1/0) lies 5.25 eV above the valence-band top and 0.62 eV below the conduction-band bottom. (0/−1) isn't settled, and came out 5.86 eV above the valence-band top and 0.02 eV below the conduction-band bottom.", "Counting from the valence-band top, the study from r²SCAN's energies, in the same gap, has (+1/0) at 5.04 eV; (0/−1) at 5.71 eV. Not all of that study's levels are settled.", "At a charge of +1, it has 1 F at 2.43 Å, 1 C at 2.49 Å, 6 O at 2.75 to 2.79 Å and 3 K at 2.93 Å, and 3 K atoms have moved 0.7 to 0.8 Å away from it. At a charge of 0, with one unpaired electron and 45% of the atoms' spin on one C, it has 1 F at 2.48 Å, 1 C at 2.53 Å, 6 O at 2.58 to 2.97 Å and 3 K at 2.92 Å, and one C atom has moved 0.7 Å away from it. At a charge of −1, it has 3 O at 2.49 Å, 1 F at 2.53 Å, 1 C at 2.58 Å and 3 K at 2.89 to 2.93 Å, and one C atom has moved 0.9 Å away from it.", "At a charge of −1, HSE06 leaves a force of 0.8 eV/Å, net of any in the perfect cell, on an atom, so that state might gain up to some tenths of an eV by relaxing.", "At a charge of −1 the defect has more electrons than its kind usually holds. The extra electrons may be trapped on the host's atoms beside it, and no run shows whether they would be lower if trapped far away.", "HSE06 often makes so wide a gap too narrow, by a few tenths of an eV or, in the widest, by over 2 eV, so levels may lie further from one edge or both than is given, and one just inside the true gap may be missed."], "on_the_method": {"known_error": "This sort of defect wasn't checked systematically, but donors' levels deeper than 0.1 eV were 0.3 eV from measured ones on average, and anion vacancies' 0.5 eV."}}, "run_times": {"this_property": ["Our DFT code, r²SCAN single point (16 atoms, 50 k-points): 9 s on 4 vCPUs (AMD EPYC).", "Our DFT code, HSE06 single point (16 atoms, 3×3×3 k-mesh): 16 s on 16 vCPUs (AMD EPYC).", "Our DFT code, r²SCAN single point with band energies (16 atoms, 80 k-points, bands at 4 k-points): 12 s on 4 vCPUs (AMD EPYC).", "Our DFT code, r²SCAN DFPT Γ-point phonons, permittivity and Born charges with their ground state (16 atoms, 50 k-points, further k-points of its own for the field's response): 29 s on 16 vCPUs (AMD EPYC).", "pydefect, finite-size charge corrections, 9 runs: 2 to 3 s each on 4 vCPUs, summing to 19 s.", "Its runs, timed or not, include those on the perfect crystal, and the semilocal search for the defect's structures."]}}